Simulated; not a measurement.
{"material": "amorphous HfO₂ on Ge", "family": "amorphous oxides melted in DFT on cubic channels", "design": {"channel": "Ge", "host": "Hf", "guest": null, "share": 0.4, "nitrogen": 0}, "what": "one periodic stack of amorphous HfO₂ and Ge(001), with two interfaces", "formula": "Hf41Ge88O98", "method": "A stack is periodic, with two abrupt interfaces on Ge(001), and has no native oxide, interlayer, hydrogen or fixed charge. The insulator has just enough extra anions to take the electrons of the faces' cut bonds. The insulator was first melted and quenched between the faces by the learned potential PET-MAD. It was melted again by Langevin dynamics in r²SCAN (420 eV, Γ point, steps of 3 fs, every mass set to 25 u), for 3.6 ps at 4500 K, and cooled over 8.1 ps. The channel was held as the potential had left it, and its outer three planes were freed below 1100 K. Then r²SCAN relaxed it for up to about eight steps at one k-point, with the channel's inner planes held, and lined up the two sides by the potentials at their atoms. The insulator's edges are medians over 6 cells of the glass alone, which PET-MAD quenched and r²SCAN relaxed. They are from PBE0 with 1/ε∞ of exact exchange, in one snapshot of PET-MAD's zero-point and 300 K vibrations. The channel's edges are HSE06's at r²SCAN's lattice, with the valence edge raised as spin–orbit coupling raises r²SCAN's. The code is our DFT code, but for the channel's lattice and spin–orbit shift and the glass's ε∞, which are VASP's.", "check_against_measurements": {"summary": "This method failed its check, on eight pairs whose measured values were already known, all by internal photoemission in one group. The insulator's conduction edge over the channel's valence edge was 0.46 eV off about its mean miss (root mean square), where 0.35 was asked. The same stacks gave about 0.6 without the DFT melt, and one value for every pair would give 0.22. The edge lay 0.4 eV too low on silicon, on average, with ZrO₂'s 0.9 eV too low, and 0.4 eV too high on Ge and GaAs. Barriers for holes weren't scored. The channel's gap, which the barrier for electrons subtracts, is unchecked, as are the density, the permittivity and the bonds.", "properties": {}}, "caveats": ["The channel's faces keep much of the shape that the potential gave them. In trials, about three quarters of silicon's bonds to the insulator outlasted the DFT melt, and a third of Ge's and GaAs's. A silica-rich glass may melt only in part, as half or more of a silica layer's bonds outlasted it too.", "A stack has a gap if r²SCAN gives it over 0.3 eV at its one k-point. The others are averaged in, and the mean is unsound if they are the majority.", "By our own rule, a cell is partly crystallised if its cations' strongest Bragg peak is over half a perfect crystal's. Glassy ones have 0.15 to 0.4 of it, and some lie between.", "The hybrid's gaps of these glasses can miss those of real films by about 2 eV either way. Silica's is 9.9 eV against a measured 8.9 (Afanas'ev and Stesmans, 2000)."], "against_photoemission": "In this design's mean, the insulator's conduction edge over the channel's valence edge is 0.55 eV above one group's measured value, and the barrier for holes is within 0.1 eV of what follows from that group's gap of the insulator. Without the DFT melt, the insulator's conduction edge over the channel's valence edge is 0.64 eV above one group's measured value, and the barrier for holes is within 0.1 eV of what follows from that group's gap of the insulator.", "this_stack": {"electron_barrier_ev": 2.784, "hole_barrier_ev": 2.831, "r2scan_gap_at_one_k_point_ev": 0.734}, "mean_of_all_stacks": {"electron_barrier_ev": 2.605, "hole_barrier_ev": 3.009, "percent_with_a_gap": 80.0}, "partly_crystallised": false, "strongest_bragg_peak_of_the_cations": 0.19, "mean_atom_of_the_channel_faces": {"bonds_to_insulator_anions": 2.125, "bonds_to_insulator_cations": 0.0, "bonds_along_the_face": 0.0, "share_with_under_four_bonds": 0.062}, "largest_force_left_ev_angstrom": 0.226, "without_the_dft_melt": {"electron_barrier_ev": 2.413, "hole_barrier_ev": 3.202}, "share_of_face_bonds_that_outlasted_the_dft_melt": 0.29, "share_of_insulator_bonds_that_outlasted_it": 0.11, "oxygen_oxygen_bonds": 0, "structure_from_learned_potential": {"lattice_angstrom": [[11.361, 0.0, 0.0], [0.0, 11.361, 0.0], [0.0, 0.0, 31.008]], "sites_fractional": [["Ge", 0.051, 0.0389, 0.4572], ["Ge", 0.2454, 0.2477, 0.4426], ["Ge", 0.0235, 0.5262, 0.4684], ["Ge", 0.2475, 0.75, 0.4605], ["Ge", 0.5114, 0.0129, 0.4562], ["Ge", 0.7229, 0.2179, 0.4661], ["Ge", 0.4535, 0.4436, 0.456], ["Ge", 0.7527, 0.7719, 0.4685], ["Ge", 0.1126, 0.3874, 0.4116], ["Ge", 0.3818, 0.1207, 0.4065], ["Ge", 0.1334, 0.8825, 0.4118], ["Ge", 0.3801, 0.6214, 0.4156], ["Ge", 0.624, 0.364, 0.4157], ["Ge", 0.8781, 0.1263, 0.4181], ["Ge", 0.6348, 0.8796, 0.4138], ["Ge", 0.8743, 0.6335, 0.4219], ["Ge", 0.9934, 0.2522, 0.3681], ["Ge", 0.2538, 0.9987, 0.3641], ["Ge", 0.9991, 0.7501, 0.37], ["Ge", 0.2493, 0.5057, 0.3673], ["Ge", 0.5049, 0.2507, 0.3648], ["Ge", 0.7563, 0.004, 0.3681], ["Ge", 0.5049, 0.7507, 0.3694], ["Ge", 0.7519, 0.5023, 0.3721], ["Ge", 0.125, 0.125, 0.3206], ["Ge", 0.375, 0.375, 0.3206], ["Ge", 0.125, 0.625, 0.3206], ["Ge", 0.375, 0.875, 0.3206], ["Ge", 0.625, 0.125, 0.3206], ["Ge", 0.875, 0.375, 0.3206], ["Ge", 0.625, 0.625, 0.3206], ["Ge", 0.875, 0.875, 0.3206], ["Ge", 0.0, 0.0, 0.2748], ["Ge", 0.25, 0.25, 0.2748], ["Ge", 0.0, 0.5, 0.2748], ["Ge", 0.25, 0.75, 0.2748], ["Ge", 0.5, 0.0, 0.2748], ["Ge", 0.75, 0.25, 0.2748], ["Ge", 0.5, 0.5, 0.2748], ["Ge", 0.75, 0.75, 0.2748], ["Ge", 0.125, 0.375, 0.229], ["Ge", 0.375, 0.125, 0.229], ["Ge", 0.125, 0.875, 0.229], ["Ge", 0.375, 0.625, 0.229], ["Ge", 0.625, 0.375, 0.229], ["Ge", 0.875, 0.125, 0.229], ["Ge", 0.625, 0.875, 0.229], ["Ge", 0.875, 0.625, 0.229], ["Ge", 0.0, 0.25, 0.1832], ["Ge", 0.25, 0.0, 0.1832], ["Ge", 0.0, 0.75, 0.1832], ["Ge", 0.25, 0.5, 0.1832], ["Ge", 0.5, 0.25, 0.1832], ["Ge", 0.75, 0.0, 0.1832], ["Ge", 0.5, 0.75, 0.1832], ["Ge", 0.75, 0.5, 0.1832], ["Ge", 0.125, 0.125, 0.1374], ["Ge", 0.375, 0.375, 0.1374], ["Ge", 0.125, 0.625, 0.1374], ["Ge", 0.375, 0.875, 0.1374], ["Ge", 0.625, 0.125, 0.1374], ["Ge", 0.875, 0.375, 0.1374], ["Ge", 0.625, 0.625, 0.1374], ["Ge", 0.875, 0.875, 0.1374], ["Ge", 0.9999, 0.9993, 0.0892], ["Ge", 0.2455, 0.2528, 0.0905], ["Ge", 0.9938, 0.5112, 0.089], ["Ge", 0.2477, 0.752, 0.0895], ["Ge", 0.4976, 0.0011, 0.089], ["Ge", 0.7424, 0.2556, 0.0923], ["Ge", 0.5012, 0.502, 0.089], ["Ge", 0.7502, 0.752, 0.0875], ["Ge", 0.1245, 0.3868, 0.047], ["Ge", 0.3649, 0.1254, 0.0437], ["Ge", 0.1264, 0.8771, 0.0403], ["Ge", 0.3802, 0.6349, 0.0434], ["Ge", 0.6197, 0.371, 0.0419], ["Ge", 0.8684, 0.1321, 0.0497], ["Ge", 0.6261, 0.8799, 0.0414], ["Ge", 0.8756, 0.6357, 0.0364], ["Ge", 0.9848, 0.2673, 0.0074], ["Ge", 0.2648, 0.9866, 0.9927], ["Ge", 0.0316, 0.7414, 0.9864], ["Ge", 0.2651, 0.4946, 0.0003], ["Ge", 0.4821, 0.2485, 0.9961], ["Ge", 0.7314, 0.0353, 0.0001], ["Ge", 0.4839, 0.7764, 0.9939], ["Ge", 0.7294, 0.5129, 0.9954], ["O", 0.2243, 0.2687, 0.8992], ["Hf", 0.1525, 0.6324, 0.5477], ["O", 0.1439, 0.6339, 0.4755], ["Hf", 0.0522, 0.9217, 0.7229], ["O", 0.4279, 0.939, 0.4954], ["Hf", 0.3579, 0.3699, 0.9145], ["O", 0.7351, 0.5188, 0.5578], ["Hf", 0.4051, 0.8589, 0.552], ["O", 0.7602, 0.4953, 0.7524], ["O", 0.2674, 0.1202, 0.7927], ["O", 0.2595, 0.494, 0.8673], ["Hf", 0.8281, 0.1199, 0.733], ["Hf", 0.3346, 0.0588, 0.6493], ["O", 0.7783, 0.2589, 0.5171], ["Hf", 0.8635, 0.3748, 0.7839], ["Hf", 0.628, 0.1279, 0.9188], ["Hf", 0.1019, 0.1609, 0.9161], ["O", 0.8185, 0.7089, 0.6963], ["O", 0.5824, 0.1712, 0.8504], ["Hf", 0.8797, 0.6412, 0.7533], ["O", 0.5013, 0.3451, 0.6896], ["O", 0.4547, 0.6984, 0.6668], ["Hf", 0.1967, 0.4991, 0.7215], ["O", 0.2389, 0.7088, 0.605], ["Hf", 0.8048, 0.2278, 0.579], ["Hf", 0.6311, 0.6887, 0.816], ["O", 0.6054, 0.1301, 0.9869], ["Hf", 0.3748, 0.5867, 0.6138], ["Hf", 0.961, 0.4007, 0.6737], ["O", 0.8841, 0.2964, 0.7186], ["O", 0.1301, 0.3721, 0.6763], ["O", 0.7743, 0.3975, 0.8402], ["Hf", 0.0335, 0.1159, 0.631], ["O", 0.1985, 0.5279, 0.7871], ["O", 0.8869, 0.5337, 0.6363], ["O", 0.8229, 0.842, 0.5121], ["O", 0.3381, 0.7196, 0.7951], ["O", 0.9448, 0.2722, 0.6228], ["O", 0.014, 0.5268, 0.717], ["O", 0.0187, 0.4776, 0.8953], ["Hf", 0.3928, 0.2306, 0.7739], ["O", 0.2819, 0.7539, 0.9016], ["Hf", 0.6334, 0.014, 0.825], ["O", 0.4287, 0.8877, 0.7348], ["O", 0.4103, 0.2194, 0.6253], ["O", 0.5643, 0.8994, 0.5729], ["O", 0.7, 0.6659, 0.8741], ["O", 0.9667, 0.033, 0.7676], ["Hf", 0.9362, 0.9142, 0.5547], ["Hf", 0.3906, 0.7139, 0.7296], ["O", 0.5721, 0.9733, 0.8901], ["O", 0.3122, 0.4877, 0.6638], ["O", 0.5657, 0.5163, 0.8075], ["O", 0.3637, 0.3643, 0.9831], ["Hf", 0.4553, 0.8327, 0.8827], ["O", 0.5752, 0.309, 0.7734], ["O", 0.199, 0.1794, 0.6415], ["O", 0.4727, 0.2291, 0.9363], ["Hf", 0.704, 0.5043, 0.6201], ["O", 0.0743, 0.169, 0.9782], ["O", 0.6119, 0.1137, 0.4812], ["O", 0.1223, 0.6148, 0.9777], ["O", 0.9515, 0.0578, 0.6843], ["O", 0.5176, 0.4415, 0.8922], ["O", 0.8165, 0.2013, 0.7904], ["O", 0.0174, 0.752, 0.5814], ["O", 0.2848, 0.3322, 0.7358], ["Hf", 0.6016, 0.3454, 0.8421], ["O", 0.8277, 0.8813, 0.6091], ["O", 0.2567, 0.7725, 0.5186], ["O", 0.7073, 0.2796, 0.9048], ["O", 0.5159, 0.0341, 0.6516], ["Hf", 0.314, 0.3115, 0.6717], ["O", 0.5728, 0.6776, 0.7456], ["O", 0.4857, 0.0637, 0.7826], ["O", 0.7063, 0.6925, 0.6231], ["Hf", 0.5769, 0.223, 0.6505], ["O", 0.6014, 0.5994, 0.9833], ["O", 0.2886, 0.5209, 0.943], ["O", 0.6371, 0.6899, 0.4905], ["O", 0.9084, 0.0893, 0.576], ["O", 0.065, 0.0358, 0.8706], ["Hf", 0.8857, 0.7213, 0.6355], ["O", 0.2029, 0.8902, 0.7507], ["Hf", 0.32, 0.9593, 0.7938], ["Hf", 0.5953, 0.5952, 0.9157], ["Hf", 0.5859, 0.5886, 0.5388], ["Hf", 0.6343, 0.7091, 0.6848], ["O", 0.9022, 0.3458, 0.969], ["Hf", 0.661, 0.9496, 0.619], ["Hf", 0.1725, 0.8922, 0.8889], ["O", 0.5083, 0.4675, 0.5071], ["O", 0.2211, 0.673, 0.7182], ["Hf", 0.8584, 0.3747, 0.9076], ["O", 0.7801, 0.7331, 0.7905], ["O", 0.0303, 0.9656, 0.5053], ["O", 0.3415, 0.3422, 0.4722], ["O", 0.5183, 0.7521, 0.9376], ["O", 0.5508, 0.8489, 0.8231], ["O", 0.4525, 0.6937, 0.5628], ["O", 0.3384, 0.9506, 0.861], ["Hf", 0.5529, 0.0119, 0.7209], ["O", 0.7518, 0.5032, 0.9368], ["O", 0.0177, 0.3105, 0.8119], ["Hf", 0.1621, 0.6199, 0.9107], ["O", 0.0197, 0.8092, 0.6679], ["O", 0.3934, 0.1365, 0.7078], ["O", 0.7082, 0.327, 0.6246], ["O", 0.6423, 0.5287, 0.682], ["O", 0.185, 0.9681, 0.6731], ["O", 0.3815, 0.8917, 0.9759], ["O", 0.9511, 0.2247, 0.8879], ["Hf", 0.0866, 0.4628, 0.8356], ["Hf", 0.5742, 0.4639, 0.7387], ["O", 0.3175, 0.9356, 0.6018], ["O", 0.6799, 0.1194, 0.6013], ["O", 0.7679, 0.0361, 0.9452], ["O", 0.023, 0.5192, 0.5253], ["O", 0.6484, 0.8871, 0.682], ["O", 0.9544, 0.5295, 0.7993], ["O", 0.4721, 0.6572, 0.8616], ["O", 0.0798, 0.9757, 0.5937], ["O", 0.0083, 0.7694, 0.7556], ["O", 0.6755, 0.1451, 0.6967], ["O", 0.7984, 0.0288, 0.8469], ["O", 0.5312, 0.5107, 0.6004], ["O", 0.4015, 0.3506, 0.8245], ["O", 0.1049, 0.656, 0.8481], ["Hf", 0.1525, 0.8462, 0.626], ["Hf", 0.9383, 0.1146, 0.8313], ["O", 0.4017, 0.5301, 0.7486], ["Hf", 0.1553, 0.7253, 0.7906], ["O", 0.1632, 0.872, 0.8254], ["O", 0.266, 0.5192, 0.5672], ["O", 0.0608, 0.7825, 0.9288], ["Hf", 0.3798, 0.5386, 0.819], ["O", 0.7002, 0.0052, 0.7604], ["O", 0.1534, 0.1509, 0.4736], ["O", 0.2064, 0.0133, 0.9386]]}, "structure_after_r2scan_melt": {"lattice_angstrom": [[11.361, 0.0, 0.0], [0.0, 11.361, 0.0], [0.0, 0.0, 31.008]], "sites_fractional": [["Ge", 0.0369, 0.0413, 0.4585], ["Ge", 0.26, 0.2435, 0.4396], ["Ge", 0.04, 0.5311, 0.4619], ["Ge", 0.2319, 0.7593, 0.4555], ["Ge", 0.5278, 0.0054, 0.4644], ["Ge", 0.7158, 0.2333, 0.4656], ["Ge", 0.4549, 0.452, 0.4562], ["Ge", 0.751, 0.75, 0.4712], ["Ge", 0.1266, 0.3854, 0.4082], ["Ge", 0.3942, 0.1055, 0.4107], ["Ge", 0.1129, 0.8809, 0.4089], ["Ge", 0.3825, 0.6329, 0.4179], ["Ge", 0.6167, 0.3708, 0.4138], ["Ge", 0.8737, 0.1389, 0.4184], ["Ge", 0.6476, 0.8779, 0.4181], ["Ge", 0.8764, 0.6294, 0.4201], ["Ge", 0.997, 0.2546, 0.3679], ["Ge", 0.2508, 0.997, 0.3659], ["Ge", 0.9917, 0.7495, 0.3668], ["Ge", 0.2559, 0.5111, 0.3661], ["Ge", 0.5024, 0.2455, 0.3644], ["Ge", 0.7561, 0.0044, 0.3687], ["Ge", 0.5124, 0.7572, 0.3706], ["Ge", 0.7495, 0.5005, 0.3706], ["Ge", 0.125, 0.125, 0.3206], ["Ge", 0.375, 0.375, 0.3206], ["Ge", 0.125, 0.625, 0.3206], ["Ge", 0.375, 0.875, 0.3206], ["Ge", 0.625, 0.125, 0.3206], ["Ge", 0.875, 0.375, 0.3206], ["Ge", 0.625, 0.625, 0.3206], ["Ge", 0.875, 0.875, 0.3206], ["Ge", 0.0, 0.0, 0.2748], ["Ge", 0.25, 0.25, 0.2748], ["Ge", 0.0, 0.5, 0.2748], ["Ge", 0.25, 0.75, 0.2748], ["Ge", 0.5, 0.0, 0.2748], ["Ge", 0.75, 0.25, 0.2748], ["Ge", 0.5, 0.5, 0.2748], ["Ge", 0.75, 0.75, 0.2748], ["Ge", 0.125, 0.375, 0.229], ["Ge", 0.375, 0.125, 0.229], ["Ge", 0.125, 0.875, 0.229], ["Ge", 0.375, 0.625, 0.229], ["Ge", 0.625, 0.375, 0.229], ["Ge", 0.875, 0.125, 0.229], ["Ge", 0.625, 0.875, 0.229], ["Ge", 0.875, 0.625, 0.229], ["Ge", 0.0, 0.25, 0.1832], ["Ge", 0.25, 0.0, 0.1832], ["Ge", 0.0, 0.75, 0.1832], ["Ge", 0.25, 0.5, 0.1832], ["Ge", 0.5, 0.25, 0.1832], ["Ge", 0.75, 0.0, 0.1832], ["Ge", 0.5, 0.75, 0.1832], ["Ge", 0.75, 0.5, 0.1832], ["Ge", 0.125, 0.125, 0.1374], ["Ge", 0.375, 0.375, 0.1374], ["Ge", 0.125, 0.625, 0.1374], ["Ge", 0.375, 0.875, 0.1374], ["Ge", 0.625, 0.125, 0.1374], ["Ge", 0.875, 0.375, 0.1374], ["Ge", 0.625, 0.625, 0.1374], ["Ge", 0.875, 0.875, 0.1374], ["Ge", 0.0076, 0.0015, 0.0889], ["Ge", 0.2491, 0.247, 0.093], ["Ge", 0.9979, 0.501, 0.0897], ["Ge", 0.2493, 0.7559, 0.0904], ["Ge", 0.5019, 0.9992, 0.0925], ["Ge", 0.7426, 0.2535, 0.0916], ["Ge", 0.4999, 0.4976, 0.0922], ["Ge", 0.758, 0.7432, 0.0895], ["Ge", 0.1207, 0.3702, 0.0467], ["Ge", 0.3476, 0.0939, 0.0501], ["Ge", 0.1836, 0.9311, 0.0458], ["Ge", 0.3616, 0.6037, 0.0464], ["Ge", 0.5965, 0.3547, 0.0398], ["Ge", 0.8701, 0.1279, 0.0468], ["Ge", 0.6196, 0.8644, 0.0476], ["Ge", 0.8704, 0.6184, 0.0362], ["Ge", 0.9797, 0.2608, 0.0011], ["Ge", 0.2386, 0.8899, 0.9684], ["Ge", 0.0039, 0.7211, 0.9776], ["Ge", 0.2741, 0.445, 0.9995], ["Ge", 0.461, 0.2038, 0.9922], ["Ge", 0.7203, 0.0209, 0.0083], ["Ge", 0.4832, 0.7398, 0.0066], ["Ge", 0.6885, 0.5164, 0.9929], ["O", 0.3835, 0.226, 0.8257], ["Hf", 0.1675, 0.5689, 0.5521], ["O", 0.1538, 0.6358, 0.4823], ["Hf", 0.071, 0.8643, 0.7585], ["O", 0.5449, 0.8141, 0.6355], ["Hf", 0.3704, 0.2706, 0.8866], ["O", 0.501, 0.9167, 0.5102], ["Hf", 0.2369, 0.0248, 0.5279], ["O", 0.8811, 0.456, 0.6363], ["O", 0.0127, 0.056, 0.8872], ["O", 0.7242, 0.081, 0.6981], ["Hf", 0.726, 0.126, 0.8284], ["Hf", 0.9934, 0.1139, 0.5744], ["O", 0.6209, 0.119, 0.4884], ["Hf", 0.9874, 0.2113, 0.7407], ["Hf", 0.6023, 0.0427, 0.9169], ["Hf", 0.7074, 0.8213, 0.8449], ["O", 0.2759, 0.4367, 0.5492], ["O", 0.5901, 0.6836, 0.8647], ["Hf", 0.4724, 0.638, 0.6339], ["O", 0.2049, 0.742, 0.7484], ["O", 0.517, 0.4918, 0.5935], ["Hf", 0.2033, 0.388, 0.6606], ["O", 0.5158, 0.4517, 0.5071], ["Hf", 0.8804, 0.8454, 0.5802], ["Hf", 0.9493, 0.6764, 0.861], ["O", 0.5965, 0.1032, 0.9878], ["Hf", 0.2468, 0.6617, 0.6902], ["Hf", 0.6791, 0.16, 0.5625], ["O", 0.8323, 0.1907, 0.7799], ["O", 0.7543, 0.5283, 0.5563], ["O", 0.2184, 0.5011, 0.9515], ["Hf", 0.9076, 0.4656, 0.5718], ["O", 0.7651, 0.954, 0.7996], ["O", 0.5637, 0.3144, 0.6972], ["O", 0.1935, 0.7212, 0.5754], ["O", 0.7516, 0.9934, 0.8762], ["O", 0.1794, 0.1656, 0.5669], ["O", 0.0998, 0.7435, 0.6642], ["O", 0.0112, 0.6402, 0.9292], ["Hf", 0.1723, 0.9527, 0.8641], ["O", 0.1684, 0.7339, 0.9748], ["Hf", 0.4283, 0.7966, 0.8609], ["O", 0.3528, 0.9554, 0.8429], ["O", 0.1176, 0.5736, 0.8609], ["O", 0.9835, 0.0392, 0.737], ["O", 0.6361, 0.6395, 0.76], ["O", 0.4215, 0.9322, 0.7485], ["Hf", 0.1868, 0.8533, 0.6222], ["Hf", 0.3544, 0.034, 0.703], ["O", 0.3442, 0.1428, 0.7541], ["O", 0.3421, 0.3466, 0.4716], ["O", 0.8779, 0.6, 0.7095], ["O", 0.4693, 0.4156, 0.8881], ["Hf", 0.1988, 0.6396, 0.9162], ["O", 0.9509, 0.1193, 0.6348], ["O", 0.951, 0.4984, 0.7967], ["O", 0.5763, 0.6331, 0.9736], ["Hf", 0.5943, 0.5714, 0.5402], ["O", 0.5511, 0.8674, 0.8128], ["O", 0.1678, 0.1377, 0.4691], ["O", 0.0366, 0.8366, 0.8858], ["O", 0.8283, 0.0619, 0.5589], ["O", 0.3917, 0.7071, 0.8042], ["O", 0.6006, 0.0088, 0.5878], ["O", 0.6334, 0.6612, 0.4858], ["O", 0.4984, 0.7051, 0.5684], ["Hf", 0.0692, 0.4132, 0.8291], ["O", 0.8118, 0.8049, 0.5201], ["O", 0.0378, 0.9293, 0.5919], ["O", 0.6872, 0.4684, 0.9377], ["O", 0.3142, 0.9446, 0.5815], ["Hf", 0.3369, 0.2745, 0.5589], ["O", 0.8953, 0.3422, 0.963], ["O", 0.2216, 0.485, 0.796], ["O", 0.0531, 0.7377, 0.8058], ["Hf", 0.3035, 0.3244, 0.7733], ["O", 0.0809, 0.1887, 0.9665], ["O", 0.2438, 0.7705, 0.8648], ["O", 0.3651, 0.1346, 0.518], ["O", 0.7055, 0.26, 0.6184], ["O", 0.3566, 0.3257, 0.9765], ["Hf", 0.8865, 0.2767, 0.6451], ["O", 0.0558, 0.2886, 0.6814], ["Hf", 0.9018, 0.931, 0.9136], ["Hf", 0.5386, 0.5637, 0.9072], ["Hf", 0.4812, 0.8843, 0.5726], ["Hf", 0.4476, 0.0633, 0.8025], ["O", 0.9808, 0.3155, 0.8743], ["Hf", 0.6364, 0.953, 0.6569], ["Hf", 0.2189, 0.6587, 0.807], ["O", 0.0778, 0.508, 0.6025], ["O", 0.2612, 0.875, 0.4919], ["Hf", 0.8307, 0.3794, 0.9031], ["O", 0.8234, 0.7819, 0.8931], ["O", 0.1261, 0.9732, 0.805], ["O", 0.9203, 0.685, 0.6002], ["O", 0.3861, 0.6548, 0.9082], ["O", 0.5752, 0.5221, 0.6668], ["O", 0.3474, 0.3056, 0.6247], ["O", 0.9542, 0.866, 0.9715], ["Hf", 0.8052, 0.9563, 0.7388], ["O", 0.9123, 0.8227, 0.7392], ["O", 0.7073, 0.4245, 0.7548], ["Hf", 0.8123, 0.5728, 0.766], ["O", 0.1213, 0.5299, 0.6891], ["O", 0.2066, 0.336, 0.878], ["O", 0.2754, 0.3359, 0.7118], ["O", 0.9383, 0.2903, 0.5769], ["O", 0.1035, 0.2818, 0.7841], ["O", 0.389, 0.8383, 0.9788], ["O", 0.2383, 0.1117, 0.8892], ["Hf", 0.0957, 0.2045, 0.9047], ["Hf", 0.5347, 0.3475, 0.6312], ["O", 0.4439, 0.4201, 0.7686], ["O", 0.2183, 0.9542, 0.6777], ["O", 0.7598, 0.9991, 0.9528], ["O", 0.017, 0.4984, 0.5188], ["O", 0.328, 0.7578, 0.6453], ["O", 0.3266, 0.532, 0.6525], ["O", 0.6031, 0.1429, 0.7782], ["O", 0.7514, 0.2786, 0.518], ["O", 0.814, 0.7051, 0.8146], ["O", 0.4851, 0.0473, 0.6656], ["O", 0.7856, 0.894, 0.6284], ["O", 0.5165, 0.2533, 0.5737], ["O", 0.8573, 0.5277, 0.8746], ["O", 0.6526, 0.8659, 0.7185], ["Hf", 0.5168, 0.7771, 0.7542], ["Hf", 0.6893, 0.237, 0.7322], ["O", 0.4321, 0.6616, 0.7145], ["Hf", 0.976, 0.6055, 0.6576], ["O", 0.8485, 0.2833, 0.7078], ["O", 0.5607, 0.1009, 0.8573], ["O", 0.4597, 0.1678, 0.9339], ["Hf", 0.5559, 0.4952, 0.731], ["O", 0.7469, 0.2499, 0.8747], ["O", 0.0439, 0.0092, 0.5146], ["O", 0.5416, 0.8894, 0.9034]]}, "structure_after_r2scan": {"lattice_angstrom": [[11.361, 0.0, 0.0], [0.0, 11.361, 0.0], [0.0, 0.0, 31.008]], "sites_fractional": [["Ge", 0.0301, 0.042, 0.457], ["Ge", 0.2523, 0.2461, 0.4398], ["Ge", 0.0256, 0.5315, 0.4557], ["Ge", 0.2266, 0.7608, 0.4542], ["Ge", 0.5196, 0.0108, 0.4668], ["Ge", 0.7121, 0.2385, 0.4667], ["Ge", 0.4459, 0.4519, 0.4558], ["Ge", 0.7364, 0.7595, 0.4727], ["Ge", 0.1203, 0.3846, 0.4071], ["Ge", 0.3879, 0.1096, 0.4105], ["Ge", 0.1084, 0.8829, 0.4083], ["Ge", 0.3734, 0.6313, 0.4173], ["Ge", 0.6102, 0.3692, 0.4137], ["Ge", 0.8667, 0.1403, 0.4189], ["Ge", 0.6348, 0.883, 0.4181], ["Ge", 0.8644, 0.638, 0.42], ["Ge", 0.9933, 0.2516, 0.3667], ["Ge", 0.2502, 0.9963, 0.3654], ["Ge", 0.9897, 0.7467, 0.3664], ["Ge", 0.2547, 0.5095, 0.3659], ["Ge", 0.5006, 0.2435, 0.3646], ["Ge", 0.7545, 0.0041, 0.3689], ["Ge", 0.5059, 0.7536, 0.3703], ["Ge", 0.7482, 0.5001, 0.3704], ["Ge", 0.125, 0.125, 0.3206], ["Ge", 0.375, 0.375, 0.3206], ["Ge", 0.125, 0.625, 0.3206], ["Ge", 0.375, 0.875, 0.3206], ["Ge", 0.625, 0.125, 0.3206], ["Ge", 0.875, 0.375, 0.3206], ["Ge", 0.625, 0.625, 0.3206], ["Ge", 0.875, 0.875, 0.3206], ["Ge", 0.0, 0.0, 0.2748], ["Ge", 0.25, 0.25, 0.2748], ["Ge", 0.0, 0.5, 0.2748], ["Ge", 0.25, 0.75, 0.2748], ["Ge", 0.5, 0.0, 0.2748], ["Ge", 0.75, 0.25, 0.2748], ["Ge", 0.5, 0.5, 0.2748], ["Ge", 0.75, 0.75, 0.2748], ["Ge", 0.125, 0.375, 0.229], ["Ge", 0.375, 0.125, 0.229], ["Ge", 0.125, 0.875, 0.229], ["Ge", 0.375, 0.625, 0.229], ["Ge", 0.625, 0.375, 0.229], ["Ge", 0.875, 0.125, 0.229], ["Ge", 0.625, 0.875, 0.229], ["Ge", 0.875, 0.625, 0.229], ["Ge", 0.0, 0.25, 0.1832], ["Ge", 0.25, 0.0, 0.1832], ["Ge", 0.0, 0.75, 0.1832], ["Ge", 0.25, 0.5, 0.1832], ["Ge", 0.5, 0.25, 0.1832], ["Ge", 0.75, 0.0, 0.1832], ["Ge", 0.5, 0.75, 0.1832], ["Ge", 0.75, 0.5, 0.1832], ["Ge", 0.125, 0.125, 0.1374], ["Ge", 0.375, 0.375, 0.1374], ["Ge", 0.125, 0.625, 0.1374], ["Ge", 0.375, 0.875, 0.1374], ["Ge", 0.625, 0.125, 0.1374], ["Ge", 0.875, 0.375, 0.1374], ["Ge", 0.625, 0.625, 0.1374], ["Ge", 0.875, 0.875, 0.1374], ["Ge", 0.0073, 0.0005, 0.089], ["Ge", 0.249, 0.2472, 0.0927], ["Ge", 0.9978, 0.5018, 0.0884], ["Ge", 0.2473, 0.7558, 0.0902], ["Ge", 0.5004, 0.9971, 0.0924], ["Ge", 0.7476, 0.2548, 0.0898], ["Ge", 0.5038, 0.493, 0.0911], ["Ge", 0.7573, 0.7446, 0.0894], ["Ge", 0.1208, 0.3675, 0.0464], ["Ge", 0.3456, 0.0933, 0.0499], ["Ge", 0.182, 0.9309, 0.0442], ["Ge", 0.3647, 0.6079, 0.0493], ["Ge", 0.6052, 0.356, 0.0391], ["Ge", 0.8738, 0.1268, 0.046], ["Ge", 0.6222, 0.8642, 0.0474], ["Ge", 0.8743, 0.622, 0.0348], ["Ge", 0.9902, 0.2552, 0.9984], ["Ge", 0.2434, 0.8888, 0.9669], ["Ge", 0.9989, 0.7224, 0.9746], ["Ge", 0.2778, 0.4508, 0.0025], ["Ge", 0.4645, 0.2087, 0.995], ["Ge", 0.7241, 0.0159, 0.0068], ["Ge", 0.4861, 0.7358, 0.0071], ["Ge", 0.6987, 0.5184, 0.9901], ["O", 0.3719, 0.2341, 0.8241], ["Hf", 0.1482, 0.5623, 0.5446], ["O", 0.1409, 0.6339, 0.4782], ["Hf", 0.082, 0.9076, 0.7372], ["O", 0.5315, 0.8182, 0.6367], ["Hf", 0.3927, 0.2687, 0.8867], ["O", 0.4879, 0.9267, 0.5126], ["Hf", 0.2299, 0.0273, 0.5251], ["O", 0.865, 0.4585, 0.6309], ["O", 0.0085, 0.0566, 0.8862], ["O", 0.7113, 0.0896, 0.699], ["Hf", 0.7184, 0.1266, 0.8281], ["Hf", 0.988, 0.1147, 0.5739], ["O", 0.6175, 0.1223, 0.4896], ["Hf", 0.9681, 0.2495, 0.7436], ["Hf", 0.5937, 0.0389, 0.9176], ["Hf", 0.7076, 0.8212, 0.8392], ["O", 0.2561, 0.4325, 0.551], ["O", 0.5891, 0.6856, 0.8632], ["Hf", 0.4605, 0.6426, 0.635], ["O", 0.1882, 0.7462, 0.7445], ["O", 0.5023, 0.4992, 0.5929], ["Hf", 0.1984, 0.3879, 0.6605], ["O", 0.5016, 0.4569, 0.5075], ["Hf", 0.8545, 0.8663, 0.582], ["Hf", 0.9468, 0.6793, 0.8606], ["O", 0.5975, 0.097, 0.9873], ["Hf", 0.23, 0.6636, 0.6881], ["Hf", 0.6683, 0.163, 0.5637], ["O", 0.8152, 0.2011, 0.7799], ["O", 0.7442, 0.5328, 0.5514], ["O", 0.2227, 0.5071, 0.9546], ["Hf", 0.8909, 0.4547, 0.5657], ["O", 0.7736, 0.9588, 0.7976], ["O", 0.5462, 0.3165, 0.6954], ["O", 0.1786, 0.7202, 0.5663], ["O", 0.7397, 0.9944, 0.8743], ["O", 0.172, 0.1637, 0.566], ["O", 0.0864, 0.7458, 0.6594], ["O", 0.0009, 0.634, 0.9272], ["Hf", 0.1638, 0.9478, 0.8578], ["O", 0.1614, 0.7396, 0.9691], ["Hf", 0.4256, 0.7953, 0.8575], ["O", 0.3476, 0.9512, 0.8384], ["O", 0.124, 0.5642, 0.8625], ["O", 0.9737, 0.0709, 0.736], ["O", 0.6252, 0.6422, 0.7567], ["O", 0.4154, 0.9409, 0.7468], ["Hf", 0.1674, 0.8364, 0.6114], ["Hf", 0.3407, 0.0435, 0.7041], ["O", 0.3348, 0.1502, 0.7543], ["O", 0.3323, 0.348, 0.473], ["O", 0.8569, 0.6063, 0.7073], ["O", 0.4886, 0.415, 0.8878], ["Hf", 0.2004, 0.6334, 0.9143], ["O", 0.9481, 0.1228, 0.634], ["O", 0.9289, 0.4335, 0.7743], ["O", 0.5752, 0.6266, 0.9728], ["Hf", 0.5827, 0.5783, 0.5399], ["O", 0.5516, 0.8696, 0.8116], ["O", 0.1598, 0.1382, 0.4674], ["O", 0.0303, 0.8359, 0.8804], ["O", 0.8204, 0.0602, 0.56], ["O", 0.3875, 0.7118, 0.7996], ["O", 0.5877, 0.0156, 0.5891], ["O", 0.618, 0.6661, 0.4843], ["O", 0.4875, 0.7122, 0.5685], ["Hf", 0.0439, 0.4286, 0.823], ["O", 0.7934, 0.813, 0.5218], ["O", 0.0236, 0.9296, 0.5897], ["O", 0.7116, 0.4863, 0.9328], ["O", 0.2977, 0.942, 0.5799], ["Hf", 0.33, 0.2747, 0.5585], ["O", 0.9034, 0.3305, 0.959], ["O", 0.1985, 0.4888, 0.791], ["O", 0.0341, 0.6922, 0.8055], ["Hf", 0.2877, 0.3271, 0.774], ["O", 0.0937, 0.1778, 0.967], ["O", 0.2385, 0.7689, 0.8623], ["O", 0.3563, 0.1373, 0.5163], ["O", 0.6975, 0.2634, 0.6175], ["O", 0.3808, 0.3468, 0.9822], ["Hf", 0.8814, 0.2797, 0.6446], ["O", 0.0394, 0.3028, 0.6801], ["Hf", 0.8976, 0.9342, 0.9107], ["Hf", 0.5427, 0.5687, 0.9067], ["Hf", 0.4693, 0.889, 0.5754], ["Hf", 0.4358, 0.0702, 0.8025], ["O", 0.9991, 0.314, 0.8722], ["Hf", 0.6203, 0.9605, 0.6599], ["Hf", 0.2067, 0.6638, 0.8039], ["O", 0.0438, 0.5249, 0.5927], ["O", 0.2526, 0.8743, 0.491], ["Hf", 0.844, 0.376, 0.9002], ["O", 0.8156, 0.7832, 0.8897], ["O", 0.1239, 0.9509, 0.7971], ["O", 0.8899, 0.7106, 0.6068], ["O", 0.3859, 0.6506, 0.9054], ["O", 0.5676, 0.523, 0.6652], ["O", 0.3392, 0.3067, 0.6242], ["O", 0.9507, 0.8676, 0.9679], ["Hf", 0.8083, 0.9699, 0.7356], ["O", 0.9246, 0.8477, 0.7261], ["O", 0.6845, 0.4248, 0.7546], ["Hf", 0.8, 0.5638, 0.7633], ["O", 0.1065, 0.5331, 0.6824], ["O", 0.2357, 0.3265, 0.8946], ["O", 0.2622, 0.3286, 0.711], ["O", 0.9337, 0.2873, 0.576], ["O", 0.1025, 0.2818, 0.7875], ["O", 0.3921, 0.8321, 0.9788], ["O", 0.235, 0.0976, 0.8837], ["Hf", 0.1107, 0.2019, 0.9041], ["Hf", 0.5263, 0.3535, 0.63], ["O", 0.4204, 0.4343, 0.7667], ["O", 0.191, 0.9627, 0.689], ["O", 0.7576, 0.9938, 0.9513], ["O", 0.9989, 0.4882, 0.5108], ["O", 0.3098, 0.758, 0.6408], ["O", 0.3175, 0.5311, 0.6538], ["O", 0.5926, 0.1422, 0.7794], ["O", 0.7483, 0.2845, 0.5188], ["O", 0.8058, 0.6961, 0.8117], ["O", 0.4676, 0.0571, 0.664], ["O", 0.7716, 0.9153, 0.6333], ["O", 0.5075, 0.2577, 0.5717], ["O", 0.8895, 0.5049, 0.8577], ["O", 0.6468, 0.8746, 0.7192], ["Hf", 0.5103, 0.7825, 0.7518], ["Hf", 0.6725, 0.244, 0.7321], ["O", 0.426, 0.6698, 0.7094], ["Hf", 0.9527, 0.6087, 0.654], ["O", 0.8255, 0.2931, 0.7048], ["O", 0.5464, 0.1158, 0.8596], ["O", 0.4588, 0.1688, 0.9372], ["Hf", 0.5374, 0.5022, 0.7288], ["O", 0.7538, 0.2515, 0.8734], ["O", 0.0377, 0.0139, 0.513], ["O", 0.5241, 0.8927, 0.9034]]}, "definitions": "The barrier for holes is the channel's valence edge less the insulator's, and that for electrons is the insulator's conduction edge less the channel's. By our own rule, the glass's valence edge passes over one filled level for every 20 anions, which in oxides usually puts it 0.2 to 0.7 eV under the highest, and with nitrogen can put it further. Its conduction edge passes over up to as many empty levels that are spread over fewer than ten atoms.", "run_times": ["r²SCAN and HSE06 on the channel's crystal in our DFT code (8 atoms): 44 s on 16 vCPUs (Intel Xeon).", "melt, quench and vibrations of the glass with PET-MAD, 6 runs (99 atoms): 858 to 1,550 s each on 4 vCPUs (AMD EPYC, Intel Xeon).", "r²SCAN relaxation of the glass in our DFT code, 6 runs (99 atoms): 121 to 575 s each on 16 vCPUs (AMD EPYC, Intel Xeon).", "levels of the glass in our DFT code, once with HSE06 and twice with dielectric-dependent PBE0, 6 runs (99 atoms): 457 to 883 s each on 16 vCPUs (AMD EPYC, Intel Xeon).", "melt and quench of the insulator on the channel with PET-MAD, 10 runs (227 atoms): 602 to 954 s each on 16 vCPUs (AMD EPYC, Intel Xeon).", "r²SCAN dynamics of the stack in our DFT code, 390 runs (227 atoms): 881 to 5,518 s each on 16 vCPUs (AMD EPYC, Intel Xeon).", "r²SCAN relaxation of the stack in our DFT code, 20 runs (227 atoms): 292 to 888 s each on 16 vCPUs (AMD EPYC, Intel Xeon)."]}